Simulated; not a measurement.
{"film": "Ru", "face": "Ru(0001)", "precursor": "Ru(acac)3", "co_reactants": ["CH3OH"], "abbreviations": {"Hacac": "acetylacetone (enol), C5H8O2", "acac": "acetylacetonate, C5H7O2"}, "about": "A calculated cycle of thermal atomic layer deposition (ALD), in growth on one face of the film itself, so it says nothing of nucleation on another material. Its values are calculated, and use a measurement only where they say so. The precursor and the process may never have been tried, and volatility wasn't calculated. * marks an adsorbed species, (g) a gas and (s) a solid. Formulas show which atoms are joined, and no multiple bonds.", "caveat": "In rev-vdW-DF2's tests of this slab with Cl, CO and an adatom, a finer k-mesh than the energies' moved an energy of adsorption by up to 0.01 eV (0.5%), a wider cell (where the site was the same) by 0.01 eV (0.6%), and more held layers by 0.07 eV (3.3%), where the percentages are of those energies' mean size.", "series": ["Thermal ALD on Ru(0001) with CH3OH, in which the metal's precursor changes", "Thermal ALD on Ru(0001) from Ru(acac)3, in which the co-reactant changes", "Thermal ALD from Ru(acac)3 and CH3OH, in which the film or its face changes"], "conditions": "Ru(acac)3 at 10 Pa for 2 s, then CH3OH at 100 Pa for 10 s, each followed by 5 s in vacuum.", "method": {"slab": "The slab was cut from the crystal at rev-vdW-DF2's lattice (a = 2.711, c = 4.276 Å), and is 6.4 Å thick, with its lowest 50% of atoms held.", "dft": "Plane-wave PAW DFT in our DFT code. Each adsorbed fragment and each step was calculated alone on a slab about 11 to 14 Å wide. Learned potentials proposed poses and paths, and rev-vdW-DF2 gave the structures and the adsorbates' harmonic vibrations. r²SCAN+rVV10, optB88-vdW and RPBE are single points on those. optB88-vdW is close kin to rev-vdW-DF2, so their agreement shows little. RPBE has no dispersion, and can leave a molecule unbound on those structures, which acts as a false barrier to its landing, so its kinetics means little for bulky precursors.", "network": "The steps were listed by rule: the loss of each ligand, the scissions of small fragments, chosen transfers of H and of ligands, and the ways to volatile products. A step outside that list may be faster. A metal complex or silane that any of our cycles doses is taken only in the pose in which it lands, even where a step makes it on the face. Some have a form that is lower by 0.2 to about 2 eV, so such a step can be far too slow. A larger ligand breaks down only by the one or two routes that a rough search with the learned potential PET-MAD found easiest, and takes H in one order. That choice matters: for one Ru precursor, adding other cycles' carbon fragments cut the growth 7 to 600 times, and the precursor's own deposition thousands of times.", "rates": "Harmonic transition-state theory, on the adsorbates' own modes less a saddle's lowest, with those under 50 cm⁻¹ raised to that, and ideal gases with their full entropy. There's no tunnelling, and equivalent paths count once. Diffusion and a molecule's landing in its adsorbed state are assumed to have no barrier. An atom joins or leaves a solid, with no barrier, as a bare adatom. On a flat face a lone one usually lies well above the solid, so the last ligand may leave more easily at a real step or island. A metal atom can also do so with one of the face's O, as at a kink, and in a further run with one halogen. Either can give etching, which may or may not be real. Where DFT's layers of a compound film's own elements, or of Al or Zn, gather into islands, atoms also pass straight between those and the solids, which can speed etching as well as growth, though a step's values are a lone adatom's. Other atoms first have to leave theirs.", "simulation": "Our own mean-field rate equations, with 15 sites a nm² and nothing fitted to measurements, ran from the clean face for up to 100 cycles. Residues can go on building up for thousands, so even a growth that isn't marked as still changing may later fall, or stop. By-products never return, one with a metal, Si or B but no C or H leaves no faster than its vapour pressure in that functional allows (where it isn't also a reactant, and the calculated solids and 100 Pa of O2 can make it up; RPBE's is often many powers of ten above the others', and can give false etching), and the face keeps its structure. In a cycle, residues stay on top and block the face, and a solid that their chemical potentials favour is only noted. The precursor was also run by itself, on the steps that all its cycles on this face share, and once more with its metal's carbides, nitrides, oxides and phosphides free to grow and one atomic layer of the film within reach. Any carbon of its own can also become graphite, with no barrier, in a third such run, and in no other. In those three its own O, and its N except on a nitride, are crowded as its other fragments are. No other solid has a surface of its own, so the model can miss the growth of an oxide that ends a real window. The cycles ended sooner only where they repeated exactly, or were very slow to integrate. Any others are marked as still changing if their deposit varied by over 5% plus 0.005 atoms a nm² in the last 30, unless they swing. A swing's mean can depend on the time steps. Bare foreign adatoms that are under 1e-20 a site name no solid, unless the face also holds islands of them, or bare carbon chains.", "crowding": "A fragment's binding weakens as in DFT's layers of it, or of one with the same two or more atoms other than H, and steeply beyond the densest, which a small cell can make too sharp for a large ligand. Any other, and NH3, is raised by the layer's spreading pressure times its van der Waals footprint, and if it's volatile by at most its binding. Any attraction in DFT's layers is left out, unless single atoms gather into islands. A gas with a calculated vapour pressure counts as volatile above 1e-4 Pa, a sharp switch that can itself start or stop the growth. Only this cycle's own layers lend their curves, so another cycle on this face may crowd the same fragment differently. A molecule that may lie on top of the layer takes almost no room, so one that evaporates slowly can pile up past a layer. A metal complex's saddle is raised as its reactants are, and any other by the mean of its two sides. There are no hydrogen bonds between unlike species, so NH3 and H2O are hindered too much. In 5678 of our rev-vdW-DF2 calculations of a fragment or a saddle in a layer of another, made after this rule was chosen, the mean rise was 0.52 eV, and 0.80 eV by this rule, whose mean error was 0.50 eV (77% of the rises' mean size). 40% of those layers were of O, CO, Cl or F, and 75% on pure metals. A full layer can jam, since a step's products need their whole size in it, which can give a false lack of growth. Growth can be very sensitive to those sizes: making one residue 7% smaller cut one cycle's a hundredfold, and giving fragments that differ only in H their own sizes, in place of one, moved some onsets by over 200 K, in several functionals alike. The model also assumes that H crowds only H, that bare metal atoms crowd only each other, that a co-reactant's own O, N, halogen, Si, B, Al or Zn species crowd only each other (but for O beside a halide or oxide precursor), and that all the rest crowd each other. In DFT's layers those groups do crowd each other. The assumption stands in for a real layer's defects and for reactions on top of it, so the groups' amounts can add up to more than a real face holds. One further run has a single group. Where a layer was calculated in two cells, and its lone fragment binds more strongly in the wider one than in the narrower, that gain is left out, as is any smaller repulsion."}, "checks_against_measurements": ["This model missed our pass mark against published processes (70% of each outcome right, and temperatures within 50 K, better than guessing their median and 75% in order). So did an earlier version, whose cases guided its changes. It ran at its own doses, on flat faces, and is fitted to no case, but wasn't built blind to any. Growth counted, self-limited or not, at any temperature that the paper tried, unless one foreign solid stayed favoured. The figures are rev-vdW-DF2's. Its new cases are too few for a pass. Of 6 processes that grew the metal, it grew it in 3, but all of those are just old cases with one more dose. In 6 that grew an oxide or a nitride, it grew no metal, but nothing else either. For 7 precursors, its temperatures of decomposition were a mean 219 K from the published ones (42% of the absolute temperature; +162 K with its sign), or 120 K (23%; +40 K) if their carbon can become graphite, against 85 K for guessing their median. Many of the published ones are only upper bounds, and one is disputed. On the old cases, which are no test of the changes, it grew the metal in 19 of the 24 that did (RPBE in 4, and rev-vdW-DF2 in 2 if every adsorbate crowds every other), and wrongly in 3 of the 11 that didn't. It was off by 78 K (16%; +58 K) in 18 lowest reported temperatures of growth, against 47 K for guessing, and by 267 K (50%; +255 K) in 8 of decomposition, or 126 K (24%; +37 K) with graphite, against 86 K. Temperatures outside 50 to 650 °C count as those ends, and without graphite 9 of the 15 precursors didn't decompose below 650 °C. Most of the processes that grew the metal burn the ligands of Ru, Rh or Ir, and none confirms the model's growth from a chloride, or of a silicide or an aluminide.", "Against the tabulated enthalpies of 26 whole reactions of 12 precursors (halides, carbonyls and RuO₄), for each molecule of precursor, the mean absolute error was 1.57 eV (47% of the mean size) in rev-vdW-DF2, 1.59 (47%) in r²SCAN+rVV10, 1.94 (57%) in optB88-vdW and 1.76 (52%) in RPBE. Every one was too far uphill in every method, so the methods' spread doesn't show this error. VASP repeated three of them in all but RPBE, and was a further 0.05 to 0.36 eV uphill (2% to 13% of the error). In rev-vdW-DF2, 93 differences between them of over 0.3 eV (5.1 on average) were 15% off, and 95% had the right sign. So rev-vdW-DF2 missed our pass mark (0.5 eV and 15%). For 3 that burn two precursors' ligands, the mean absolute error was 5.53 eV (8.9% of the mean size) in rev-vdW-DF2, 4.46 (7.1%) in r²SCAN+rVV10, 5.67 (9.1%) in optB88-vdW and 4.88 (7.8%) in RPBE. So rev-vdW-DF2 missed our pass mark (the same).", "Against 15 barriers of small molecules on Ru, Rh, Ir and NiAl, derived from measurements (three are those of functionals that match molecular beams, one of them RPBE), the mean absolute error was 0.41 eV (46% of the mean size) in rev-vdW-DF2, 0.50 (55%) in r²SCAN+rVV10, 0.35 (39%) in optB88-vdW and 0.16 (18%) in RPBE. On average rev-vdW-DF2 put the 7 from the gas 0.56 eV (77%) too low, the 5 splittings on the surface 0.29 eV (31%) too low and the 3 recombinations 0.28 eV (22%) too high. In rev-vdW-DF2, 29 differences between them of over 0.2 eV (0.87 on average) were 58% off, and 86% had the right sign. So rev-vdW-DF2 missed our pass mark (0.2 eV and 25%, with differences under 50% off and 85% right in sign). RPBE met it. Trends between faces are barely tested. No measured case had a halogen, a precursor or a large ligand, or was on Mo or a silicide.", "Against 9 binding energies of H, O and small molecules on Ru, Rh and Ir, derived from measurements, the mean absolute error was 0.33 eV (29% of the mean size) in rev-vdW-DF2, 0.49 (43%) in r²SCAN+rVV10, 0.33 (29%) in optB88-vdW and 0.29 (25%) in RPBE. In rev-vdW-DF2, all of them were too strong. RPBE's error is mostly that of NH₃ and two alkanes, which it binds too weakly or not at all. In rev-vdW-DF2, 7 differences between them of over 0.2 eV (0.61 on average) were 25% off, and 100% had the right sign. So rev-vdW-DF2 missed our pass mark (0.2 eV and 25%, with differences under 50% off and 85% right in sign). Trends between faces are barely tested. No measured case had a halogen, a precursor or a large ligand, or was on Mo or a compound."], "this_network": {"fragments": 54, "steps": {"with a saddle": 80, "with no saddle on their lowest proposed path": 2, "with an estimated top": 1}, "layers": 11}, "how_steps_are_given": "Each functional's list is the reaction energy and the barrier (electronic, in eV), and log10 of the rate constant per second at 200, 300 and 400 °C. All are for the bare face, and count from reactants that lie apart, so crowding changes them. A rate is the constant times each reactant's coverage, and a landing's is for one site at its dose's pressure. The bonds and the prefactor are rev-vdW-DF2's, and the prefactor goes with the electronic barrier at 300 °C. The lists of fastest steps rank only scissions, chosen transfers and desorption, and not additions or most other reverse steps, which may be faster.", "cycle": {"simulation": "rev-vdW-DF2's at 400 °C", "outcome": "no growth of Ru, with solid C favoured", "route": "A closed route for one unit of film, which doesn't run at any useful rate. It's pieced together from the commonest steps in any of that simulation's cycles, with a preference for taking up a co-reactant and for ordinary by-products.", "net": {"reaction": "Ru(acac)3(g) + 3/2 CH3OH(g) → Ru(s) + 6 C2H4(g) + 3 CO2(g) + 3/2 HCHO(g)", "electronic energy, and free energy at 200, 300 and 400 °C with each gas at 1 bar, in eV": {"rev-vdW-DF2": [4.76, -1.8, -3.02, -4.23], "r²SCAN+rVV10": [5.75, -0.81, -2.03, -3.23], "optB88-vdW": [4.76, -1.79, -3.02, -4.22], "RPBE": [2.26, -4.29, -5.51, -6.72]}, "agreement": "The functionals agree on the sign at 300 °C, where they differ by up to 3.48 eV, or 103% of its mean size.", "by_other_methods": {"about": "Enthalpy at 298 K, partly from measurement. The gases and the solid's free atoms are in each method, in Gaussians, with rev-vdW-DF2's vibrations. The atoms condense by their elements' measured enthalpies of sublimation (CRC Handbook, 2000), and a compound forms from its elements in rev-vdW-DF2. It has no spin–orbit coupling, whose lowering of a heavy atom would put deposition further downhill. No rate or simulation uses it. Against the tabulated enthalpies of 12 reductions of gaseous halides and oxides by H₂, the mean absolute error was 0.46 eV (20% of the mean size) in ωB97M-V, 0.55 (23%) in ωB97M(2) and 0.35 (15%) in CCSD(T). So ωB97M-V missed our pass mark (0.5 eV and 15%). On the 26 reactions by which the slabs' methods were checked, the mean absolute error was 0.72 eV (21% of the mean size) in ωB97M-V, 0.85 (25%) in ωB97M(2) and 0.32 (9.4%) in CCSD(T). On the 3 that burn ligands, the mean absolute error was 1.68 eV (2.7% of the mean size) in ωB97M-V, 1.68 (2.7%) in ωB97M(2) and 0.32 (2.1%) in CCSD(T) (on the 1 that gave a value). No scored case had Rh or Ir.", "enthalpy_at_25_°C_eV": {"ωB97M-V": 3.6, "ωB97M(2)": 3.82}}}, "doses": [{"dose": "Ru(acac)3", "sum": "Ru(acac)3(g) → Ru(s) + 21/4 C2H4(g) + 3 CO2(g) + 3/4 C2*", "steps": [{"step": "Ru(acac)3(g) → Ru(acac)3*", "rev-vdW-DF2": [-3.3, 0.0, 3.6, 3.6, 3.5], "r²SCAN+rVV10": [-3.88, 0.0, 3.6, 3.6, 3.5], "optB88-vdW": [-3.23, 0.0, 3.6, 3.6, 3.5], "RPBE": [1.01, 1.01, -16.8, -15.0, -13.7]}, {"step": "Ru(acac)3* → Ru(CH3C(O)CHC(CH2)O)(acac)2* + H*", "rev-vdW-DF2": [-1.77, 0.24, 11.6, 11.9, 12.0], "r²SCAN+rVV10": [-2.25, 0.13, 12.8, 12.8, 12.8], "optB88-vdW": [-1.5, 0.34, 10.5, 10.9, 11.3], "RPBE": [-0.39, 0.28, 11.2, 11.5, 11.7], "bonds_at_the_saddle": "C–H 1.42 Å", "log10_prefactor": 14.0}, {"step": "Ru(CH3C(O)CHC(CH2)O)(acac)2* → Ru(acac)2* + CH3C(O)CHC(CH2)O*", "rev-vdW-DF2": [-0.54, 0.59, 7.0, 8.1, 8.9], "r²SCAN+rVV10": [-0.44, 0.82, 4.5, 6.1, 7.2], "optB88-vdW": [-0.43, 0.57, 7.3, 8.3, 9.1], "RPBE": [-0.67, 0.37, 9.4, 10.1, 10.6], "bonds_at_the_saddle": "Ru–O 2.77 Å", "log10_prefactor": 13.3}, {"step": "Ru(acac)2* → Ru(CH3C(O)CHC(CH2)O)(acac)* + H*", "rev-vdW-DF2": [-0.67, 0.23, 11.9, 12.1, 12.3], "r²SCAN+rVV10": [-0.81, 0.16, 12.7, 12.8, 12.9], "optB88-vdW": [-0.61, 0.32, 11.0, 11.3, 11.6], "RPBE": [-0.55, 0.34, 10.7, 11.1, 11.4], "bonds_at_the_saddle": "C–H 1.40 Å", "log10_prefactor": 14.1}, {"step": "Ru(CH3C(O)CHC(CH2)O)(acac)* → Ru(acac)* + CH3C(O)CHC(CH2)O*", "note": "Its top is the highest of several saddles.", "rev-vdW-DF2": [0.34, 1.27, 0.2, 2.5, 4.1], "r²SCAN+rVV10": [0.42, 1.4, -1.2, 1.3, 3.1], "optB88-vdW": [0.26, 1.33, -0.4, 2.0, 3.7], "RPBE": [-0.86, 1.04, 2.6, 4.5, 5.8], "bonds_at_the_saddle": "Ru–O 2.94 Å", "log10_prefactor": 13.6}, {"step": "Ru(acac)* → Ru(CH3C(O)CHC(CH2)O)* + H*", "rev-vdW-DF2": [-0.72, 0.23, 10.7, 10.9, 11.0], "r²SCAN+rVV10": [-0.91, 0.08, 12.4, 12.2, 12.1], "optB88-vdW": [-0.56, 0.43, 8.6, 9.2, 9.5], "RPBE": [0.11, 1.06, 1.9, 3.6, 4.8], "bonds_at_the_saddle": "C–H 1.39 Å", "log10_prefactor": 12.9}, {"step": "Ru(CH3C(O)CHC(CH2)O)* → Ru* + CH3C(O)CHC(CH2)O*", "rev-vdW-DF2": [-0.05, 0.51, 7.1, 8.0, 8.7], "r²SCAN+rVV10": [-0.1, 0.51, 7.1, 8.0, 8.7], "optB88-vdW": [0.04, 0.51, 7.1, 8.0, 8.7], "RPBE": [0.18, 0.55, 6.7, 7.7, 8.4], "bonds_at_the_saddle": "Ru–O 2.33 Å", "log10_prefactor": 12.5}, {"step": "CH3C(O)CHC(CH2)O* → CH2C(O)CHC(CH2)O* + H*", "times": "3", "rev-vdW-DF2": [-0.6, 0.17, 11.9, 12.1, 12.2], "r²SCAN+rVV10": [-0.65, 0.18, 11.8, 12.0, 12.1], "optB88-vdW": [-0.53, 0.25, 11.0, 11.3, 11.5], "RPBE": [-0.47, 0.27, 10.9, 11.2, 11.4], "bonds_at_the_saddle": "C–H 1.44 Å", "log10_prefactor": 13.5}, {"step": "CH2C(O)CHC(CH2)O* → CH2C(O)CHC(CH)O* + H*", "times": "3", "rev-vdW-DF2": [0.43, 0.96, 4.6, 6.2, 7.2], "r²SCAN+rVV10": [0.42, 0.98, 4.4, 6.0, 7.1], "optB88-vdW": [0.56, 1.09, 3.3, 5.0, 6.3], "RPBE": [0.59, 1.13, 2.9, 4.7, 6.0], "bonds_at_the_saddle": "C–H 1.65 Å", "log10_prefactor": 14.6}, {"step": "CH2C(O)CHC(CH)O* → CH2C(O)CHC(C)O* + H*", "times": "3", "rev-vdW-DF2": [-0.2, 0.45, 9.4, 10.1, 10.6], "r²SCAN+rVV10": [-0.29, 0.41, 9.9, 10.5, 10.9], "optB88-vdW": [-0.16, 0.5, 8.9, 9.7, 10.2], "RPBE": [-0.2, 0.45, 9.4, 10.1, 10.5], "bonds_at_the_saddle": "C–H 1.62 Å", "log10_prefactor": 14.0}, {"step": "CH2C(O)CHC(C)O* → CH2C(CH)O* + CCO*", "times": "3", "rev-vdW-DF2": [0.13, 0.92, 5.1, 6.7, 7.9], "r²SCAN+rVV10": [0.21, 1.06, 3.6, 5.5, 6.9], "optB88-vdW": [0.12, 0.91, 5.2, 6.8, 8.0], "RPBE": [-0.25, 0.66, 7.9, 9.1, 9.9], "bonds_at_the_saddle": "C–C 1.93 Å", "log10_prefactor": 14.9}, {"step": "CH2C(CH)O* → CH2C(C)O* + H*", "times": "3", "rev-vdW-DF2": [-0.27, 0.37, 10.2, 10.7, 11.1], "r²SCAN+rVV10": [-0.33, 0.36, 10.3, 10.8, 11.2], "optB88-vdW": [-0.23, 0.41, 9.7, 10.3, 10.8], "RPBE": [-0.22, 0.41, 9.7, 10.3, 10.8], "bonds_at_the_saddle": "C–H 1.61 Å", "log10_prefactor": 14.0}, {"step": "CH2C(C)O* → CCO* + CH2*", "times": "3", "rev-vdW-DF2": [-0.27, 0.54, 8.8, 9.7, 10.3], "r²SCAN+rVV10": [-0.24, 0.63, 7.9, 9.0, 9.7], "optB88-vdW": [-0.24, 0.61, 8.1, 9.1, 9.8], "RPBE": [-0.49, 0.41, 10.3, 10.9, 11.3], "bonds_at_the_saddle": "C–C 1.91 Å", "log10_prefactor": 14.5}, {"step": "CCO* → CO* + C*", "times": "3", "rev-vdW-DF2": [-0.63, 0.38, 9.0, 9.6, 10.0], "r²SCAN+rVV10": [-0.81, 0.31, 9.7, 10.2, 10.6], "optB88-vdW": [-0.62, 0.43, 8.4, 9.2, 9.7], "RPBE": [-0.59, 0.44, 8.4, 9.1, 9.6], "bonds_at_the_saddle": "C–C 1.76 Å", "log10_prefactor": 13.0}, {"step": "CCO* → C2* + O*", "times": "3", "rev-vdW-DF2": [-0.15, 1.95, -8.1, -4.7, -2.2], "r²SCAN+rVV10": [-0.38, 1.96, -8.2, -4.7, -2.3], "optB88-vdW": [-0.06, 2.05, -9.2, -5.5, -2.9], "RPBE": [0.3, 2.32, -12.1, -7.9, -5.0], "bonds_at_the_saddle": "C–O 1.78 Å", "log10_prefactor": 12.5}, {"step": "CO* + O* → CO2*", "times": "3", "rev-vdW-DF2": [1.39, 1.67, -4.9, -1.8, 0.4], "r²SCAN+rVV10": [1.45, 1.85, -6.7, -3.3, -0.9], "optB88-vdW": [1.46, 1.68, -5.0, -1.9, 0.3], "RPBE": [1.5, 1.68, -4.9, -1.8, 0.3], "bonds_at_the_saddle": "O–C 1.69 Å", "log10_prefactor": 12.9}, {"step": "CO2* → CO2(g)", "times": "3", "rev-vdW-DF2": [0.5, 0.5, 10.9, 11.8, 12.4], "r²SCAN+rVV10": [0.74, 0.74, 8.3, 9.7, 10.6], "optB88-vdW": [0.45, 0.45, 11.4, 12.2, 12.8], "RPBE": [-0.37, 0.0, 13.0, 13.1, 13.1], "log10_prefactor": 16.2}, {"step": "CH2* → CH* + H*", "times": "3", "rev-vdW-DF2": [-0.59, 0.07, 12.9, 12.9, 13.0], "r²SCAN+rVV10": [-0.65, 0.06, 13.0, 13.0, 13.0], "optB88-vdW": [-0.57, 0.08, 12.7, 12.8, 12.8], "RPBE": [-0.55, 0.07, 12.8, 12.9, 12.9], "bonds_at_the_saddle": "C–H 1.50 Å", "log10_prefactor": 13.5}, {"step": "C2* + H* → CHC*", "times": "9/4", "rev-vdW-DF2": [-0.48, 0.82, 4.7, 6.3, 7.4], "r²SCAN+rVV10": [-0.42, 0.89, 4.1, 5.7, 6.9], "optB88-vdW": [-0.52, 0.83, 4.7, 6.3, 7.3], "RPBE": [-0.55, 0.82, 4.8, 6.3, 7.4], "bonds_at_the_saddle": "C–H 1.60 Å", "log10_prefactor": 13.5}, {"step": "CH* + C* → CHC*", "times": "3", "rev-vdW-DF2": [0.3, 1.35, -1.4, 1.1, 2.9], "r²SCAN+rVV10": [0.41, 1.48, -2.8, 0.0, 1.9], "optB88-vdW": [0.32, 1.36, -1.5, 1.1, 2.8], "RPBE": [0.26, 1.31, -0.9, 1.5, 3.2], "bonds_at_the_saddle": "C–C 2.12 Å", "log10_prefactor": 13.0}, {"step": "CHC* + H* → CH2C*", "times": "21/4", "rev-vdW-DF2": [0.1, 0.9, 3.8, 5.4, 6.6], "r²SCAN+rVV10": [0.18, 0.94, 3.3, 5.1, 6.3], "optB88-vdW": [-0.03, 0.91, 3.7, 5.4, 6.6], "RPBE": [-0.05, 0.89, 3.9, 5.6, 6.8], "bonds_at_the_saddle": "C–H 1.48 Å", "log10_prefactor": 13.4}, {"step": "CH2C* + H* → CH2CH*", "times": "21/4", "rev-vdW-DF2": [0.52, 0.62, 6.5, 7.7, 8.5], "r²SCAN+rVV10": [0.57, 0.66, 6.1, 7.3, 8.2], "optB88-vdW": [0.5, 0.62, 6.5, 7.7, 8.5], "RPBE": [0.49, 0.6, 6.7, 7.8, 8.6], "bonds_at_the_saddle": "C–H 1.52 Å", "log10_prefactor": 13.1}, {"step": "CH2CH* + H* → C2H4*", "times": "21/4", "rev-vdW-DF2": [0.31, 0.59, 6.7, 7.9, 8.7], "r²SCAN+rVV10": [0.35, 0.62, 6.4, 7.6, 8.4], "optB88-vdW": [0.27, 0.59, 6.7, 7.9, 8.7], "RPBE": [0.28, 0.58, 6.8, 8.0, 8.7], "bonds_at_the_saddle": "C–H 1.57 Å", "log10_prefactor": 13.1}, {"step": "C2H4* → C2H4(g)", "times": "21/4", "rev-vdW-DF2": [1.45, 1.45, 1.4, 4.1, 6.0], "r²SCAN+rVV10": [1.72, 1.72, -1.5, 1.7, 3.9], "optB88-vdW": [1.28, 1.28, 3.3, 5.6, 7.3], "RPBE": [0.53, 0.53, 11.2, 12.2, 12.9], "log10_prefactor": 16.9}, {"step": "Ru* → Ru(s)", "reaction_energy_eV": {"rev-vdW-DF2": -1.34, "r²SCAN+rVV10": -1.37, "optB88-vdW": -1.26, "RPBE": -1.24}}]}, {"dose": "CH3OH", "sum": "3/2 CH3OH(g) + 3/4 C2* → 3/4 C2H4(g) + 3/2 HCHO(g)", "steps": [{"step": "CH3OH(g) → CH3OH*", "times": "3/2", "rev-vdW-DF2": [-0.76, 0.0, 5.2, 5.1, 5.1], "r²SCAN+rVV10": [-0.92, 0.0, 5.2, 5.1, 5.1], "optB88-vdW": [-0.78, 0.0, 5.2, 5.1, 5.1], "RPBE": [-0.12, 0.0, 2.7, 2.7, 2.8]}, {"step": "CH3OH* → CH3O* + H*", "times": "3/2", "rev-vdW-DF2": [-0.69, 0.74, 7.1, 8.1, 8.8], "r²SCAN+rVV10": [-0.77, 0.8, 6.4, 7.5, 8.3], "optB88-vdW": [-0.65, 0.78, 6.6, 7.7, 8.5], "RPBE": [-0.46, 0.84, 6.0, 7.2, 8.0], "bonds_at_the_saddle": "O–H 1.43 Å", "log10_prefactor": 14.6}, {"step": "CH3O* → HCHO* + H*", "times": "3/2", "rev-vdW-DF2": [-0.02, 0.71, 6.7, 7.7, 8.5], "r²SCAN+rVV10": [-0.05, 0.71, 6.7, 7.7, 8.5], "optB88-vdW": [0.07, 0.79, 5.8, 7.0, 7.9], "RPBE": [0.13, 0.81, 5.6, 6.9, 7.7], "bonds_at_the_saddle": "C–H 1.49 Å", "log10_prefactor": 13.9}, {"step": "HCHO* → HCHO(g)", "times": "3/2", "rev-vdW-DF2": [1.39, 1.39, 3.1, 5.5, 7.2], "r²SCAN+rVV10": [1.61, 1.61, 0.8, 3.6, 5.6], "optB88-vdW": [1.36, 1.36, 3.5, 5.8, 7.4], "RPBE": [0.59, 0.59, 11.7, 12.6, 13.1], "log10_prefactor": 17.8}, {"step": "C2* + H* → CHC*", "times": "3/4", "values": "as above"}, {"step": "CHC* + H* → CH2C*", "times": "3/4", "values": "as above"}, {"step": "CH2C* + H* → CH2CH*", "times": "3/4", "values": "as above"}, {"step": "CH2CH* + H* → C2H4*", "times": "3/4", "values": "as above"}, {"step": "C2H4* → C2H4(g)", "times": "3/4", "values": "as above"}]}]}, "competing_reactions": {"fastest_steps_of_each_reactant_and_ligand": {"Ru(acac)3*": [{"step": "Ru(acac)3* → Ru(CH3C(O)CHC(CH2)O)(acac)2* + H*", "values": "as above"}, {"step": "Ru(acac)3* → Ru(acac)2* + acac*", "note": "Its top is the highest of several saddles.", "rev-vdW-DF2": [-1.77, 0.41, 8.1, 8.9, 9.5], "r²SCAN+rVV10": [-1.97, 0.45, 7.7, 8.6, 9.2], "optB88-vdW": [-1.48, 0.37, 8.5, 9.3, 9.8], "RPBE": [-0.64, 0.32, 9.1, 9.8, 10.2], "bonds_at_the_saddle": "Ru–O 2.08 Å", "log10_prefactor": 12.5}, {"step": "Ru(acac)3* + H* → Ru(acac)2* + Hacac*", "note": "Its top isn't a converged saddle, but is held where a learned potential's was.", "rev-vdW-DF2": [-1.18, 1.11, 1.6, 3.7, 5.1], "r²SCAN+rVV10": [-1.3, 1.11, 1.7, 3.7, 5.2], "optB88-vdW": [-0.93, 1.08, 1.9, 3.9, 5.3], "RPBE": [-0.16, 0.96, 3.2, 5.0, 6.3], "log10_prefactor": 13.4}, {"step": "Ru(acac)3* → Ru(acac)3(g)", "rev-vdW-DF2": [3.3, 3.3, -12.5, -6.3, -1.9], "r²SCAN+rVV10": [3.88, 3.88, -18.7, -11.4, -6.3], "optB88-vdW": [3.23, 3.23, -11.8, -5.7, -1.4], "RPBE": [-1.01, 0.0, 13.0, 13.1, 13.1], "log10_prefactor": 22.7}], "CH3OH*": [{"step": "acac* + CH3OH* → Hacac* + CH3O*", "rev-vdW-DF2": [-0.11, 0.16, 11.7, 11.7, 11.8], "r²SCAN+rVV10": [-0.1, 0.16, 11.7, 11.7, 11.8], "optB88-vdW": [-0.09, 0.13, 11.9, 11.9, 11.9], "RPBE": [0.02, 0.38, 9.3, 9.8, 10.1], "bonds_at_the_saddle": "O–H 1.18 Å, O–H 1.23 Å", "log10_prefactor": 13.1}, {"step": "CH3OH* → CH3OH(g)", "rev-vdW-DF2": [0.76, 0.76, 8.6, 9.8, 10.7], "r²SCAN+rVV10": [0.92, 0.92, 6.9, 8.5, 9.5], "optB88-vdW": [0.78, 0.78, 8.4, 9.6, 10.5], "RPBE": [0.12, 0.12, 13.0, 13.1, 13.1], "log10_prefactor": 16.5}, {"step": "CH3OH* → CH3O* + H*", "values": "as above"}], "acac*": [{"step": "acac* → CH3C(O)CHC(CH2)O* + H*", "rev-vdW-DF2": [-0.54, 0.24, 12.0, 12.2, 12.4], "r²SCAN+rVV10": [-0.72, 0.12, 13.0, 13.1, 13.1], "optB88-vdW": [-0.45, 0.34, 11.0, 11.4, 11.7], "RPBE": [-0.41, 0.34, 11.0, 11.4, 11.7], "bonds_at_the_saddle": "C–H 1.43 Å", "log10_prefactor": 14.4}, {"step": "acac* + CH3OH* → Hacac* + CH3O*", "values": "as above"}]}, "the_precursor_alone": {"about": "One dose and purge of the precursor on the clean face at 400 °C, in rev-vdW-DF2's simulation.", "gases_given_off_less_taken_up_per_nm2": {"H2(g)": 8.9, "CO(g)": 5.1, "Ru(acac)3(g)": -0.85}, "left_on_each_nm2": {"C2*": 2.9, "C*": 1.8}, "one_of_its_routes": "Ru(acac)3(g) → Ru(s) + 6 CO(g) + 21/2 H2(g) + 3 C2* + 3 C*", "steps": [{"step": "Ru(acac)3(g) → Ru(acac)3*", "values": "as above"}, {"step": "Ru(acac)3* → Ru(CH3C(O)CHC(CH2)O)(acac)2* + H*", "values": "as above"}, {"step": "Ru(CH3C(O)CHC(CH2)O)(acac)2* → Ru(acac)2* + CH3C(O)CHC(CH2)O*", "values": "as above"}, {"step": "Ru(acac)2* → Ru(CH3C(O)CHC(CH2)O)(acac)* + H*", "values": "as above"}, {"step": "Ru(CH3C(O)CHC(CH2)O)(acac)* → Ru(acac)* + CH3C(O)CHC(CH2)O*", "values": "as above"}, {"step": "Ru(acac)* → Ru(CH3C(O)CHC(CH2)O)* + H*", "values": "as above"}, {"step": "Ru(CH3C(O)CHC(CH2)O)* → Ru* + CH3C(O)CHC(CH2)O*", "values": "as above"}, {"step": "CH3C(O)CHC(CH2)O* → CH2C(O)CHC(CH2)O* + H*", "times": "3", "values": "as above"}, {"step": "CH2C(O)CHC(CH2)O* → CH2C(O)CHC(CH)O* + H*", "times": "3", "values": "as above"}, {"step": "CH2C(O)CHC(CH)O* → CH2C(O)CHC(C)O* + H*", "times": "3", "values": "as above"}, {"step": "CH2C(O)CHC(C)O* → CH2C(CH)O* + CCO*", "times": "3", "values": "as above"}, {"step": "CH2C(CH)O* → CH2C(C)O* + H*", "times": "3", "values": "as above"}, {"step": "CH2C(C)O* → CCO* + CH2*", "times": "3", "values": "as above"}, {"step": "CCO* → CO* + C*", "times": "6", "values": "as above"}, {"step": "CO* → CO(g)", "times": "6", "rev-vdW-DF2": [2.03, 2.03, -5.3, -1.7, 0.8], "r²SCAN+rVV10": [2.22, 2.22, -7.3, -3.4, -0.6], "optB88-vdW": [1.99, 1.99, -4.8, -1.3, 1.1], "RPBE": [1.65, 1.65, -1.2, 1.7, 3.7], "log10_prefactor": 16.2}, {"step": "CH2* → CH* + H*", "times": "3", "values": "as above"}, {"step": "CH* + C* → CHC*", "times": "3", "values": "as above"}, {"step": "CHC* → C2* + H*", "times": "3", "rev-vdW-DF2": [0.48, 1.31, 0.7, 2.9, 4.5], "r²SCAN+rVV10": [0.42, 1.31, 0.7, 2.9, 4.5], "optB88-vdW": [0.52, 1.35, 0.3, 2.6, 4.2], "RPBE": [0.55, 1.37, 0.0, 2.4, 4.0], "bonds_at_the_saddle": "C–H 1.60 Å", "log10_prefactor": 14.4}, {"step": "2 H* → H2*, with no saddle by assumption", "times": "21/2", "note": "Many starts of H2* fell apart as they relaxed on the learned potential PET-MAD, so the simulation lets it split and rejoin with no saddle, beside any path that has one. DFT didn't test that.", "reaction_energy_eV": {"rev-vdW-DF2": 0.71, "r²SCAN+rVV10": 0.77, "optB88-vdW": 0.67, "RPBE": 0.66}}, {"step": "H2* → H2(g)", "times": "21/2", "rev-vdW-DF2": [0.52, 0.52, 9.1, 9.9, 10.5], "r²SCAN+rVV10": [0.69, 0.69, 7.3, 8.5, 9.3], "optB88-vdW": [0.44, 0.44, 9.9, 10.6, 11.1], "RPBE": [0.28, 0.28, 11.6, 12.0, 12.3], "log10_prefactor": 14.5}, {"step": "Ru* → Ru(s)", "values": "as above"}]}, "by_thermodynamics": {"about": "Each reactant's most favourable overall reaction by itself or with the film, whatever its rate, among the calculated solids and this network's gases, by rev-vdW-DF2's free energy at 300 °C.", "Ru(acac)3": {"reaction": "Ru(acac)3(g) → Ru(s) + 27/4 C(s) + 3 CO2(g) + 21/4 CH4(g)", "electronic energy, and free energy at 200, 300 and 400 °C with each gas at 1 bar, in eV": {"rev-vdW-DF2": [-4.47, -9.47, -10.4, -11.32], "r²SCAN+rVV10": [-4.12, -9.11, -10.05, -10.97], "optB88-vdW": [-4.3, -9.3, -10.24, -11.15], "RPBE": [-5.27, -10.27, -11.2, -12.12]}, "agreement": "The functionals agree on the sign at 300 °C, where they differ by up to 1.15 eV, or 11% of its mean size."}, "CH3OH": {"reaction": "CH3OH(g) → 1/4 CO2(g) + 3/4 CH4(g) + 1/2 H2O(g)", "electronic energy, and free energy at 200, 300 and 400 °C with each gas at 1 bar, in eV": {"rev-vdW-DF2": [-0.68, -0.99, -1.04, -1.09], "r²SCAN+rVV10": [-0.7, -1.01, -1.06, -1.11], "optB88-vdW": [-0.68, -0.99, -1.04, -1.1], "RPBE": [-0.78, -1.09, -1.15, -1.2]}, "agreement": "The functionals agree on the sign at 300 °C, where they differ by up to 0.11 eV, or 10% of its mean size."}}, "decomposition_in_the_gas": {"method": "Single points in Gaussian bases in our DFT code, on PBE0-D3(BJ) structures, for the single steps that a search with the learned potential OrbMol-v2 found likeliest. Saddles have transition-state theory's rates, and bonds that break without one a ceiling, from rejoining at every collision. The rates are for 10 Pa of the vapour in 100 Pa of N2, and are forward ones alone, so less is lost where the products rejoin. Surfaces, chains and routes of several steps aren't counted, and can be far faster. Against 5 measured rates of silanes' and aluminium alkyls' eliminations at high pressure, the rates were off by a mean factor of 18.1 in ωB97M-V, 19.8 in PBE0-D3(BJ) and 86.0 in r²SCAN-D4. As free-energy barriers, in ωB97M-V, 8 differences between them of over 0.2 eV (0.68 on average) were 29% off, and 100% had the right sign. So ωB97M-V missed our pass mark (tenfold, with differences under 50% off and 85% right in sign). No transition metal's rate was checked, nor the slowing at low pressure. These rates aren't in the simulation.", "Ru(acac)3": {"fastest_at_400_°C": "Ru(acac)3 → Ru(CH3C(O)CHCO)(acac)2 + CH3", "log10 of a ceiling on the calculated channels' forward rate per second at 200, 300 and 400 °C": {"ωB97M-V": [-11.2, -6.0, -2.2], "PBE0-D3(BJ)": [-10.8, -5.5, -1.7], "r²SCAN-D4": [-7.6, -3.1, 0.1], "ωB97M(2)": [-9.3, -4.5, -1.1]}}, "CH3OH": {"fastest_at_400_°C": "CH3OH → CH3 + OH", "log10 of a ceiling on the calculated channels' forward rate per second at 200, 300 and 400 °C": {"ωB97M-V": [-27.2, -20.1, -15.0], "PBE0-D3(BJ)": [-26.3, -19.3, -14.4], "r²SCAN-D4": [-24.5, -17.9, -13.2], "ωB97M(2)": [-27.5, -20.3, -15.2], "CCSD(T)": [-26.8, -19.7, -14.8]}}}}, "simulated_growth": {"about": "Simulated every 25 °C. Growth is the metal's atoms a nm² in the last cycle, and counts from 0.15. It's unlimited, as in chemical vapour deposition, if it's over 30 or if a dose of the precursor by itself still deposits over a quarter as much after 200 to 1,900 s of it, on the shared steps, which lack any traps or routes that this cycle's add. That deposit may then still be changing, by tenfold or more. What one reactant deposits otherwise is named at about that share, and etching is a net loss of the metal. Such rates assume an endless supply of gas. Self-limited growth needn't be saturated, since the cycle may clear the residues that stop a reactant by itself. A window is where growth is self-limited, the metal's share of the deposit is within 9 at.% of the film's, the precursor doesn't go on depositing with its residues, and no foreign solid is named. One is named only if it's favoured at the end of every dose (in unlimited growth, of the precursor's), among the elements and the incomplete set of compounds, nearly all binary, that were calculated. The face also has to hold over one atom a nm² of each of its foreign elements, even if only in whole ligands, so a solid may be favoured within a window too. Of several, the one that gains most for each of its atoms is named, though another may be more stable. All four functionals put every checked deposition from a halide, a carbonyl or RuO4 too far uphill, by about half of its enthalpy's mean size, so a lack of growth, or etching, may be false even where they agree.", "doubt": "The precursor's carbon has no sink in the model's main runs, so any that stays shuts the face, and limits the growth by assumption. A lack of deposition by the precursor alone, or a window's upper end, is therefore no sign that it's stable. In the other limit, if its carbon can also become graphite with no barrier, which may be too easy, the precursor alone first goes on depositing at 175 °C in rev-vdW-DF2. Only bare C atoms and chains become graphite, so any other fragments can jam the face, and delay that by over 100 K.", "rev-vdW-DF2": {"outcomes": {"50 to 650 °C": "no growth of Ru, with solid C favoured"}, "°C": [100, 150, 200, 250, 300, 350, 400], "Ru in a cycle": [0, 0, 0, 0, 0, 0, 0], "Ru from the precursor alone, with no sink for its carbon": [0, 0, 0, 0, 0, 0, 0], "Ru from the precursor alone, if its residues can form solids, and its carbon graphite, with no barrier": [0, 0.025, 0.96, 15, 150, 1100, 6000], "C left in broken ligands by its first dose": [9.2, 10, 16, 13, 11, 9.0, 7.7], "at_400_°C_where_the_cycles_give_no_growth": {"left_on_each_nm2": {"C2*": 4.8, "C*": 0.93, "CHC*": 0.12, "CH*": 0.062}, "most_limiting_step": "None was found within a few cycles, but making C2H2* → C2H2(g) ten times faster both ways helps later. Over the last 20 of 200 more cycles the mean growth is 0.00061 with that haste, and 8.1e-05 without. No other step was followed so long."}}, "r²SCAN+rVV10": {"outcomes": {"50 to 650 °C": "no growth of Ru, with solid C favoured"}, "°C": [100, 150, 200, 250, 300, 350, 400], "Ru in a cycle": [0, 0, 0, 0, 0, 0, 0], "Ru from the precursor alone, with no sink for its carbon": [0, 0.0057, 0, 0, 0, 0, 0], "Ru from the precursor alone, if its residues can form solids, and its carbon graphite, with no barrier": [0, 0.0072, 0.12, 2.3, 28, 240, 1400], "C left in broken ligands by its first dose": [9.2, 9.1, 10, 15, 12, 12, 11], "at_400_°C_where_the_cycles_give_no_growth": {"left_on_each_nm2": {"C2*": 5.0, "C*": 0.47, "O*": 0.47, "CHC*": 0.44}, "most_limiting_step": "CH2OH* → CHOH* + H*, in the dose and purge of CH3OH. Its barrier on the bare face is 0.27 eV. Made ten times faster both ways, it raises the growth a few cycles later from 2.2e-07 to 3.6e-05, the most of 37 tried that pile up no residue. Over the last 20 of 200 more cycles the mean growth is 4.3e-05 with that haste, and 6.9e-07 without."}}, "optB88-vdW": {"outcomes": {"50 to 650 °C": "no growth of Ru, with solid C favoured"}, "°C": [100, 150, 200, 250, 300, 350, 400], "Ru in a cycle": [0, 0, 0, 0, 0, 0, 0], "Ru from the precursor alone, with no sink for its carbon": [0, 0.013, 0, 0, 0, 0, 0], "Ru from the precursor alone, if its residues can form solids, and its carbon graphite, with no barrier": [0, 0.043, 1.3, 14, 160, 1000, 5100], "C left in broken ligands by its first dose": [9.1, 9.3, 13, 11, 9.2, 8.0, 7.0], "at_400_°C_where_the_cycles_give_no_growth": {"left_on_each_nm2": {"C2*": 4.4, "C*": 1.4}, "most_limiting_step": "C2H2* → C2H2(g), in the dose and purge of CH3OH. Its barrier on the bare face is 3.00 eV. Made ten times faster both ways, it raises the growth a few cycles later from 0.001 to 0.0016, the most of 3 tried that pile up no residue. Over the last 20 of 200 more cycles the mean growth is 0.0033 with that haste, and 0.00052 without."}}, "RPBE": {"outcomes": {"50 to 650 °C": "no growth of Ru"}, "°C": [100, 150, 200, 250, 300, 350, 400], "Ru in a cycle": [0, 0, 0, 0, 0, 0, 0], "Ru from the precursor alone, with no sink for its carbon": [0, 0, 0, 0, 0, 0, 0], "Ru from the precursor alone, if its residues can form solids, and its carbon graphite, with no barrier": [0, 0, 0, 0, 0, 0, 0], "C left in broken ligands by its first dose": [0, 0, 0, 0, 0, 0, 0], "at_400_°C_where_the_cycles_give_no_growth": {"left_on_each_nm2": {"C*": 0.36, "O*": 0.36}}}, "rev-vdW-DF2, if every adsorbate crowds every other": {"50 to 650 °C": "no growth of Ru, with solid C favoured"}}, "one_simulated_cycle": {"about": "Cycle 100 of rev-vdW-DF2's simulation at 400 °C, on each nm². Only the largest amounts are given.", "doses": [{"dose": "Ru(acac)3", "gases_given_off_less_taken_up": {"H2(g)": 0.047, "CO(g)": 0.0069}, "left_after_its_purge": {"C2*": 4.9, "C*": 0.93, "CHC*": 0.059}}, {"dose": "CH3OH", "gases_given_off_less_taken_up": {"H2(g)": 2.7, "CH3OH(g)": -1.6, "CO(g)": 1.1, "HCHO(g)": 0.4}, "left_after_its_purge": {"C2*": 4.8, "C*": 0.93, "CHC*": 0.12, "CH*": 0.062}}]}, "simulated_window_up_to_400_°C": {"rev-vdW-DF2": "none", "r²SCAN+rVV10": "none", "optB88-vdW": "none", "RPBE": "none", "agreement": "No functional has one.", "rev-vdW-DF2, if every adsorbate crowds every other": "none"}}